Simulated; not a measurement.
{"formula": "TlCrP2Se7", "space_group": "C2", "property": "refractive index and optical absorption", "method": {"name": "r²SCAN+rVV10 by independent particles, moved to HSE06's gap, without excitons, local fields, phonons or spin–orbit coupling", "program": "dft", "known_error": "We have no test on magnets, and in our tests on 54 other crystals with direct gaps over 1.2 eV, it missed the refractive index measured below the gap by 3% on average."}, "notes": ["In a magnet one shift for all transitions is crude, and those within an ion's own shell, which colour many such crystals, are missing. If p, d or f levels of Tl form a band edge, spin–orbit coupling mixes them, which can brighten a weak or forbidden transition, though not one that parity forbids, and can shrink the spread between polarisations.", "Spin–orbit coupling, which is left out, narrows the band gap by an estimated 0.07 eV, and may move the onsets by as much.", "HSE06 can open a false gap in a magnetic chalcogenide, pnictide or intermetallic compound of V, Cr, Fe, Co or Ni that is really a metal, or make a real gap far too wide: in one of our tests three times the measured one.", "The onsets share the error of HSE06's gap. In our tests on 44 magnetic insulators of 3d metals, HSE06 missed the measured gap, mostly an edge of absorption, by 0.7 eV on average, and was usually too wide.", "The remaining notes are on the crystal's structure and ground state.", "Without a U, the gap in r²SCAN+rVV10 of a compound with moments on an open d shell can be several times too narrow.", "r²SCAN+rVV10 can choose the wrong magnetic order, or give one to a crystal that really has none."], "structure": {"cell": {"a": 9.03, "b": 10.08, "c": 6.469, "beta": 97.59}, "sites": [["Tl", "2a", 0, 0, 0], ["Cr", "2b", 0, 0.6034, 0.5], ["P", "4c", 0.2022, 0.2559, 0.5796], ["Se", "2b", 0, 0.1178, 0.5], ["Se", "4c", 0.1463, 0.4348, 0.7409], ["Se", "4c", 0.1573, 0.6259, 0.2065], ["Se", "4c", 0.1779, 0.7741, 0.6914]], "relaxed_in": "r²SCAN+rVV10", "starting_structure": "a calculated one from the Open Quantum Materials Database"}, "values": {"refractive_index_at_long_wavelengths": 2.76, "electronic_permittivity": 7.6, "refractive_index_at_589_nm": 3.2, "refractive_index_at_589_nm_by_polarisation": {"along c": 3.02, "along b": 3.2, "perpendicular to the bc plane": 3.37}, "birefringence_at_long_wavelengths": 0.185, "birefringence_at_589_nm": 0.354, "abbe_number": null, "onset_of_direct_absorption_at_1_per_μm_eV": 2.24, "onset_above_band_gap_eV": 0.09, "onset_of_direct_absorption_at_10_per_μm_eV": 2.5, "direct_absorption_at_589_nm_per_μm": 0, "efficiency_of_an_ideal_solar_cell_0.5_μm_thick_by_direct_absorption_percent": 17.0}, "ground_state": {"method": "r²SCAN+rVV10", "program": "dft", "energy_above_hull_meV_per_atom": 11, "magnetic_order": "antiferromagnetic"}, "notes_on_the_results": {"notes": ["Every transition is moved up by 0.55 eV, which makes the least direct gap 2.19 eV, as in HSE06. The band gap in HSE06 is 2.16 eV, and without phonons nothing is absorbed between the two.", "The transition across r²SCAN+rVV10's least direct gap is weak: its Kane energy 2|p|²/m is 0.06 eV, as a mean over polarisations. The first transition at that point whose mean Kane energy is 1 eV or more lies 0.29 eV higher.", "Some polarisation reaches 1 per μm at 2.22 eV, and at 2.34 eV all of them do, a spread of 0.12 eV. The first polarisation lies at 47° from a and the last at 29° from c, 80° apart.", "Up to 9 eV, the mean ε₂, smoothed by 0.1 eV, has a peak of 9.3 at 4.2 eV.", "The mean index rises by 0.5810 from 656 to 486 nm, for an Abbe number of 3.8, which doesn't count, since the crystal absorbs at or near those wavelengths.", "Sunlight (AM1.5G) offers 11.4 mA/cm² above the band gap of 2.16 eV, of which a film 500 nm thick on a mirror, with no reflection at its front, absorbs 10.0. With only the radiative loss of a perfect absorber with that gap, a film's efficiency would be 17.0%."]}, "run_times": {"this_property": ["HSE06 single point with band energies (22 atoms, 12 k-points, bands at 8 k-points, spin-polarised): 3.0 min on 16 vCPUs (Intel Xeon).", "r²SCAN+rVV10 single point with independent-particle optics (22 atoms, 72 k-points, 264 bands, k·p interpolation between the k-points, spin-polarised): 4.8 min on 16 vCPUs (Intel Xeon).", "r²SCAN+rVV10 single point with independent-particle optics (22 atoms, 72 k-points, 1 k-point for the optics, 50 empty bands, spin-polarised): 3.5 min on 16 vCPUs (Intel Xeon).", "Together these used 3.0 vCPU-hours."]}}